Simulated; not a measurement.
{"formula": "BaGeF6", "space_group": "R-3m", "property": "quasiparticle band gap", "method": {"name": "G₀W₀ from r²SCAN, without phonons or spin–orbit coupling, but for the values that name the coupling", "program": "dft", "known_error": "In our tests on 11 crystals to which it gave over 7 eV, G₀W₀ from r²SCAN missed the measured band gap by 0.45 eV on average and by up to 0.9, and was too wide in all five oxides and too narrow in three of four fluorides."}, "notes": ["For the gap with spin–orbit coupling, each band edge is moved as the coupling moves it in r²SCAN.", "Excitons absorb light below this gap: in our calculations on halides by 0.1 eV in a network with a narrow gap, as in PbI₂, and by 0.5 to 2.3 eV where the gap is wide or the complexes are separate, as in NaCl, LiF and Cs₂TiBr₆.", "The DFT code gives the quasiparticle levels, and our own scripts extrapolate them in plane waves and k-points and interpolate them onto a denser mesh of k-points.", "Coordinates of k are in the reciprocal axes of the conventional cell."], "caution": "Some of these results are doubtful; see the notes after them.", "values": {"band_gap_eV": 11.07, "gap_type": "direct, or nearly so", "valence_top_at": "Γ", "conduction_bottom_at": "Γ", "least_direct_gap_eV": 11.07, "numerical_error_eV": 0.13, "quasiparticle_weight_at_valence_top": 0.81, "quasiparticle_weight_at_conduction_bottom": 0.88, "gap_between_the_same_states_in_r²SCAN_eV": 7.07, "gap_between_the_same_states_with_bare_exchange_eV": 19.4, "band_gap_with_spin_orbit_eV": 11.07, "least_direct_gap_with_spin_orbit_eV": 11.07}, "structure": {"cell": {"a": 7.341, "c": 7.107}, "sites": [["Ba", "3a", 0, 0, 0], ["Ge", "3b", 0, 0, 0.5], ["F", "18h", 0.1137, 0.8863, 0.6515]], "relaxed_in": "r²SCAN", "starting_structure": "a measured one from the Crystallography Open Database"}, "ground_state": {"method": "r²SCAN", "program": "dft", "energy_above_hull_meV_per_atom": 0, "band_gap_eV": 7.07, "magnetic_order": "none"}, "notes_on_the_results": {"notes": ["Other k-points, in another valley or along a flat band, lie so near an edge in energy that whether the gap is direct is too close to tell. Taken at face value, the valence band is 0.04 eV lower at a point near k = (0, 0, 0.4) than at Γ.", "On 64 k-points, with the screening and the empty bands cut off at 100 eV, G₀W₀'s gap is an unconverged 10.62 eV. Extrapolating the mesh, from 32 and 64 points, changes that by −0.01 eV. Extrapolating the basis, by runs with harder PAW files and cutoffs of up to 260 eV on a coarser mesh, and by a remainder that is fitted to higher cutoffs in small cells, changes it by +0.46 eV. The numerical error is about ±0.13 eV, mostly from the basis.", "Leaving out phonons usually makes so wide a gap wider than the real one, but G₀W₀ itself can fall short here, and the two errors then partly cancel: against measured gaps with the phonons' narrowing removed, G₀W₀ from r²SCAN was 0.3 eV too narrow in MgO and 0.9 in LiF.", "Spin–orbit coupling changes r²SCAN's gap by under 0.02 eV."]}, "run_times": {"this_property": ["G₀W₀@r²SCAN quasiparticle energies with their ground state, 6 runs (8 atoms): from 10 s (2×2×2 k-mesh, 284 bands, 100 eV screening cutoff) to 83 s (2×2×2 k-mesh, 1,085 bands, 260 eV screening cutoff) on 4 vCPUs (Intel Xeon), summing to 2.8 min.", "r²SCAN single point with band energies (8 atoms, 100 k-points, bands at 9 k-points): 10 s on 4 vCPUs (Intel Xeon).", "r²SCAN+SOC single point with band energies (8 atoms, 100 k-points, with a search for the band edges over many further k-points): 15 s on 16 vCPUs (Intel Xeon).", "Together these used 16 vCPU-minutes."]}}